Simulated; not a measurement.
{"formula": "FePdAu", "space_group": "I4mm", "property": "Bader charges", "method": {"name": "r²SCAN, with Bader's analysis of the density", "program": "our DFT code", "known_error": "In our tests on over 100 crystals, our DFT code's and VASP's mean charges of an element differed by 0.01 e in the median, and by about 0.3 e at most, in perchlorates, where our DFT code's match a calculation with all the electrons."}, "notes": ["A Bader charge is not an oxidation state: in a salt it's usually smaller, and in an alloy it also counts how the atoms share the space.", "Our own script averages the atoms' charges, and gives any maximum of the density on a bond between two like atoms of a non-metal or metalloid to those atoms.", "Electrons between the atoms, as in an electride, count as an atom's unless the density has a maximum there.", "The values leave out spin–orbit coupling.", "The remaining notes are on the crystal's structure and ground state.", "r²SCAN puts the magnetic metals Cr, Fe and Co too low in energy beside many of their compounds, so one that has been made can seem unstable, most of all where that element is among its competing phases.", "r²SCAN can give a metal moments that are too large, or that the real one lacks, and can choose the wrong order."], "caution": "The crystal's structure or ground state is in some doubt; see the notes after the results.", "structure": {"cell": {"a": 2.796, "c": 11.52}, "sites": [["Fe", "2a", 0, 0, 0], ["Pd", "2a", 0, 0, 0.349], ["Au", "2a", 0, 0, 0.665]], "relaxed_in": "r²SCAN", "starting_structure": "a calculated one from the Alexandria database"}, "values": {"mean_charges_e": {"Fe": 0.71, "Pd": -0.31, "Au": -0.39}, "mean_basin_volumes_Å3": {"Fe": 10.9, "Pd": 16.1, "Au": 18.1}}, "ground_state": {"method": "r²SCAN", "program": "our DFT code", "energy_above_hull_meV_per_atom": 44, "magnetic_order": "ferromagnetic", "kind_of_order_is_decided_in_this_method": false}, "notes_on_the_results": {"notes": ["The remaining notes are on the crystal's structure and ground state.", "The magnetic order is undecided, since the lowest states are too close to rank with confidence."]}, "run_times": {"this_property": ["Our DFT code, r²SCAN single point with Bader charges (3 atoms, 4,608 k-points, spin-polarised): 85 s on 4 vCPUs (AMD EPYC)."]}}